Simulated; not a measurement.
{"formula": "NaCrAsO", "space_group": "Pmma", "property": "orbital make-up of the electronic states", "method": {"name": "r²SCAN, with Löwdin's projections of the states", "program": "our DFT code", "known_error": "In our tests on 61 crystals, our DFT code and VASP agreed within 0.05 eV on a centre and 1 point on a share nine times in ten, but another choice of orbitals often changes a share by 10 to 60% of itself, and typically moves a centre by 0.1 eV, or by 0.3 for an early metal's d and 0.7 for a metal's p."}, "notes": ["Our DFT code projects the states on free atoms' orbitals, made orthogonal by Löwdin's method, and our own script averages over energy, so counts and shares are approximate.", "A shell's centre is the mean energy of the middle 80% of its filled states, over all its element's atoms, and its marks are the means around their 10% and 90% points. Its count includes its share of the bonds, so a formally empty shell has one too.", "What a shell has below the lowest energy that is counted, as in the 2s bands of N, O and F, is left out, so its count can be short.", "Energies are from the Fermi level, and states are counted down to −12 eV, or −17 for As 4s. A shell may have gaps between its marks, so its centre is a mean and needn't be a level. Weight in a distant band can pull a mark far out, and the centre too.", "Densities of states are of both spins, and are converged to about 5%, except beside narrow peaks and in dips. Those at the Fermi level are averaged over about 0.1 eV, so beside a steep edge they take in its tail.", "The rest of the states lies in shells that aren't named, such as most elements' outer s, or in no orbital, as between the atoms. Most metals' empty p shells aren't projected on, so their neighbours' counts and shares take in part of that weight.", "The remaining notes are on the crystal's structure and ground state.", "r²SCAN can give a metal moments that are too large, or that the real one lacks, and can choose the wrong order."], "values": {"filled_shells": {"Cr 3d": {"electrons_per_atom": 4.6, "centre_eV": -2.45, "lower_mark_eV": -5.5, "upper_mark_eV": -0.6}, "As 4s": {"electrons_per_atom": 1.7, "centre_eV": -10.46, "lower_mark_eV": -11.1, "upper_mark_eV": -7.2}, "As 4p": {"electrons_per_atom": 3.8, "centre_eV": -2.16, "lower_mark_eV": -4.5, "upper_mark_eV": -0.7}, "O 2p": {"electrons_per_atom": 5.0, "centre_eV": -4.31, "lower_mark_eV": -5.6, "upper_mark_eV": -1.8}}, "states_at_the_fermi_level_per_eV_per_atom": 0.32, "mean_states_per_eV_per_atom_in_ranges_from_the_fermi_level": {"−1.5 to 0 eV": 0.62, "−0.3 to 0 eV": 0.31, "0 to 0.3 eV": 0.42, "0 to 1.5 eV": 0.24}, "shares_at_the_fermi_level_percent": {"Cr 3d": 50, "As 4p": 28, "O 2p": 16, "As 4s": 1, "the rest": 5}, "states_at_the_fermi_level_per_eV_per_atom_of_its_element": {"Cr 3d": 0.64, "As 4s": 0.01, "As 4p": 0.35, "O 2p": 0.21}}, "structure": {"cell": {"a": 5.557, "b": 3.508, "c": 6.959}, "sites": [["Na", "2e", 0.25, 0, 0.3709], ["Cr", "2b", 0, 0.5, 0], ["As", "2e", 0.25, 0, 0.8069], ["O", "2f", 0.25, 0.5, 0.1789]], "relaxed_in": "r²SCAN", "starting_structure": "a calculated one from the Open Quantum Materials Database"}, "ground_state": {"method": "r²SCAN", "program": "our DFT code", "energy_above_hull_meV_per_atom": 266, "magnetic_order": "ferromagnetic"}, "notes_on_the_results": {"notes": ["Within 1.5 eV of the Fermi level the density of states, per eV and atom and averaged over about 0.1 eV, is highest (0.95) at −1.05 eV. It stays above half of that from −2.18 to −0.58 eV, which reaches beyond those 1.5 eV. Within 1.5 eV of the Fermi level it is lowest (0.020) at +0.75 eV."]}, "run_times": {"this_property": ["Our DFT code, r²SCAN single point with density of states (8 atoms, 350 k-points, 2,280-point k-mesh for the density of states, spin-polarised): 67 s on 16 vCPUs (Intel Xeon)."]}}